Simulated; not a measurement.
{"formula": "Rb2KScBr6", "space_group": "C2/m", "property": "refractive index and optical absorption", "method": {"name": "r²SCAN+rVV10 by independent particles, moved to HSE06's gap, without excitons, local fields, phonons or spin–orbit coupling", "program": "dft", "known_error": "In our tests on 54 crystals with direct gaps over 1.2 eV, it missed the refractive index measured below the gap by 3% on average, while Abbe numbers were about a quarter too high, and absorption near the edge was often only half the measured."}, "notes": ["The onsets rest on HSE06's gap, which is too narrow in such halides, and leave out excitons, which lower a real edge and so take back part of that error. In our tests on five, that gap lay from 1.5 eV under the measured edge of absorption to 0.3 above it.", "Coordinates of k are in the reciprocal axes of the conventional cell.", "The remaining notes are on the crystal's structure and ground state.", "The gap of a halide in r²SCAN+rVV10 is typically 25 to 35% too narrow, by our tests."], "structure": {"cell": {"a": 13.313, "b": 7.736, "c": 8.161, "beta": 123.04}, "sites": [["Rb", "4i", 0.2395, 0, 0.7339], ["K", "2a", 0, 0, 0], ["Sc", "2d", 0, 0.5, 0.5], ["Br", "4i", 0.2776, 0, 0.186], ["Br", "8j", 0.058, 0.2605, 0.335]], "relaxed_in": "r²SCAN+rVV10", "starting_structure": "a calculated one from the Open Quantum Materials Database"}, "values": {"refractive_index_at_long_wavelengths": 1.72, "electronic_permittivity": 2.97, "refractive_index_at_589_nm": 1.76, "birefringence_at_long_wavelengths": 0.009, "birefringence_at_589_nm": 0.009, "abbe_number": 27, "onset_of_direct_absorption_at_1_per_μm_eV": 4.89, "onset_above_band_gap_eV": 0.12, "onset_of_direct_absorption_at_10_per_μm_eV": 4.97, "direct_absorption_at_589_nm_per_μm": 0, "efficiency_of_an_ideal_solar_cell_0.5_μm_thick_by_direct_absorption_percent": 0.0}, "ground_state": {"method": "r²SCAN+rVV10", "program": "dft", "energy_above_hull_meV_per_atom": 22, "magnetic_order": "none"}, "notes_on_the_results": {"notes": ["Every transition is moved up by 1.01 eV, which makes the least direct gap 4.77 eV, as in HSE06. That is also its band gap.", "The transition across r²SCAN+rVV10's least direct gap, at the zone-boundary point k = (1, 0, 0), is forbidden or nearly so: its Kane energy 2|p|²/m is under 0.01 eV. The first transition at that point whose mean Kane energy is 1 eV or more lies 1.67 eV higher.", "The polarisations' onsets lie close together: their spread, from where one reaches 1 per μm to where all do, is 0.07 eV.", "Up to 12 eV, the mean ε₂, smoothed by 0.1 eV, has peaks of 3.0 at 5.5 eV, 2.8 at 6.5 eV, 3.4 at 7.8 eV and 3.3 at 9.0 eV.", "The remaining notes are on the crystal's structure and ground state.", "Another structure of this formula, one from OQMD in space group P2_1/c, lies 9 meV per atom below the crystal."]}, "run_times": {"this_property": ["HSE06 single point with band energies (10 atoms, 16 k-points, bands at 4 k-points): 14 s on 16 vCPUs (Intel Xeon).", "r²SCAN+rVV10 single point with independent-particle optics (10 atoms, 48 k-points, 106 bands, k·p interpolation between the k-points): 92 s on 4 vCPUs (Intel Xeon).", "r²SCAN+rVV10 single point with independent-particle optics (10 atoms, 48 k-points, 1 k-point for the optics, 34 empty bands): 52 s on 4 vCPUs (Intel Xeon).", "Together these used 13 vCPU-minutes."]}}